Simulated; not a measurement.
{"formula": "Ag2P2O7", "space_group": "C2/m", "property": "surface energy and band edges", "of": {"face": "(1 1 -1)", "termination": "O, with O at 1.12 Å beneath it as cut"}, "method": {"name": "r²SCAN on a slab, with HSE06 for the band edges that are marked so", "program": "dft", "known_error": "Magnets with a gap are untested, and on ten faces of other crystals ionisation energies were on average 0.8 eV too low in r²SCAN and 0.4 eV off in HSE06, and up to 1.7 and 1.1 too low."}, "notes": ["The slab was started in the crystal's magnetic order, and no other was tried at the face.", "The band edges are the crystal's own, and leave out the face's states in the gap.", "The moments are sizes, for each element's outermost atoms, however deep those lie. Each is within a sphere whose radius is about 0.4 of its atom's shortest bond, so a change in that bond at the face changes the value by that alone.", "The cut isn't flat, but goes round some atoms.", "The cut breaks 5.6 Ag–O (2.12 Å) bonds per nm², besides 11.2 Ag–O (2.71 Å) contacts, for the two new faces together.", "The slab's atoms weren't shaken in DFT, so any distortion that orders the orbitals at the face may have been missed. In our tests with a U on six faces whose ions have a choice of orbitals, shaking lowered two surface energies, by 12 and 23%.", "The slab is bare and stoichiometric. A learned potential (PET-OMat) chose its cut and starting positions, from which r²SCAN relaxed it, with its middle held. A reconstruction may have been missed.", "The remaining notes are on the crystal's structure and ground state.", "r²SCAN can choose the wrong magnetic order, or give one to a crystal that really has none."], "caution": "The crystal's structure or ground state is in some doubt; see the notes after the results.", "values": {"surface_energy_J_per_m2": 0.48, "ionisation_energy_eV": 7.83, "electron_affinity_eV": 7.12, "ionisation_energy_hse06_eV": 8.52, "electron_affinity_hse06_eV": 6.43, "gap_at_face_eV": 0.51, "empty_surface_states_below_conduction_bottom_eV": 0.19, "tensile_surface_stress_averaged_over_directions_N_per_m": 1.9, "outer_atoms_move_out_from_slab_middle_A": {"O": -0.65}, "moment_within_spheres_of_topmost_atoms_μB": {"Ag": 0.08}, "their_moment_within_spheres_in_the_crystal_μB": {"Ag": 0.44}}, "structure": {"cell": {"a": 7.205, "b": 8.866, "c": 4.581, "beta": 107.92}, "sites": [["Ag", "4g", 0, 0.3053, 0], ["P", "4i", 0.1974, 0, 0.4163], ["O", "2c", 0, 0, 0.5], ["O", "4i", 0.3638, 0, 0.7247], ["O", "8j", 0.207, 0.1434, 0.2424]], "relaxed_in": "r²SCAN", "starting_structure": "a calculated one, made by putting other elements into a structure from the Materials Project or the Crystallography Open Database and relaxing it with the learned potential PET-OMat", "slab": {"atoms": 110, "thickness_A": 19.5, "surface_cell": {"a": 7.25, "b": 9.98, "gamma": 98.6}}}, "ground_state": {"method": "r²SCAN", "program": "dft", "energy_above_hull_meV_per_atom": 9, "magnetic_order": "antiferromagnetic"}, "notes_on_the_results": {"notes": ["The remaining notes are on the crystal's structure and ground state.", "The crystal lies 9 meV per atom above another structure of this formula, one built by analogy with a form of Pd₂P₂O₇, in space group C2/c.", "Without a U, the gap in r²SCAN of a compound with moments on an open d shell can be several times too narrow."]}, "run_times": {"this_property": ["The learned potential PET-OMat, first guess at the structure, which DFT may not use (22 atoms): 13 s on 4 vCPUs (AMD EPYC).", "The learned potential PET-OMat, screening and relaxations of candidate slabs, 4 runs: from 3.4 min (at most 96 atoms, 1 face) to 13 min (at most 96 atoms, 11 faces) on 16 vCPUs (AMD EPYC), summing to 28 min.", "r²SCAN relaxation in a fixed cell, 6 runs (spin-polarised, cell with vacuum): from 89 s (66 atoms, 10 k-points, 8 steps) to 12 min (110 atoms, 12 k-points, 9 steps) on 16 vCPUs (Intel Xeon), summing to 33 min.", "r²SCAN single point, 12 runs (spin-polarised): from 15 s (22 atoms, 128 k-points) to 4.5 min (110 atoms, 12 k-points, cell with vacuum) on 16 vCPUs, summing to 19 min.", "r²SCAN single point with band energies, 5 runs (spin-polarised): from 13 s (22 atoms, 45 k-points, bands at 1 k-point) to 9.3 min (110 atoms, 16 k-points, bands at 20 k-points, cell with vacuum) on 16 vCPUs (Intel Xeon), summing to 18 min.", "HSE06 single point with band energies (22 atoms, 45 k-points, bands at 5 k-points, spin-polarised): 75 s on 16 vCPUs (AMD EPYC).", "HSE06 single point, 3 runs (spin-polarised, cell with vacuum): from 9.2 min (66 atoms, 6 k-points) to 11 min (44 atoms, 8 k-points) on 16 vCPUs (Intel Xeon), summing to 31 min.", "Together these used 35 vCPU-hours.", "These runs were for 3 cuts of its faces together."]}}